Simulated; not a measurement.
{"formula": "CeRh6Si4", "space_group": "P-6m2", "property": "relaxed structure and formation energy", "method": {"name": "r²SCAN", "program": "dft", "known_error": "On alloys and other crystals with few anions or none in our tests, it missed measured formation enthalpies by 0.05 eV per atom and volumes by 1.5% on average."}, "notes": ["A learned potential took the relaxation's first steps, and DFT finished it. No distortion of lower symmetry was looked for, except any that an order of spins or orbitals brings, so the crystal may be unstable against one.", "The hull is built from a list of measured and predicted phases of these elements, in the same method. Most of those were relaxed by a learned potential and then loosely by DFT, which in a few left the potential's cell as it was.", "In our tests the cohesive energies of 22 transition metals missed by 0.4 eV per atom on average, and a compound carries its elements' errors in proportion.", "The states at the Fermi level are averaged over about 0.1 eV.", "A label such as Rh1 counts that element's sites, in the structure's order.", "The formation energy is relative to fcc Ce, fcc Rh and diamond Si.", "Our list of phases has no other structure of this formula, so none was compared.", "r²SCAN leaves the 4f electron of trivalent Ce at the Fermi level, which can make an insulator a metal. A partly filled 4f shell has several states in r²SCAN, and a calculation can end in one that is up to 0.1 eV per atom above the lowest.", "The moment on Ce is the spin alone, without the orbital moment, which opposes the spin and is usually larger."], "caution": "Some of these results are doubtful; see the notes after them.", "values": {"formation_energy_eV_per_atom": -1.032, "energy_above_hull_meV_per_atom": 0, "cohesive_energy_eV_per_atom": 6.06, "band_gap_eV": 0.0, "states_at_fermi_level_per_eV_per_atom": 0.37, "unenhanced_sommerfeld_coefficient_mJ_per_K2_per_mol_of_atoms": 0.88, "density_g_per_cm3": 9.05, "volume_Å3_per_atom": 14.52, "magnetic_order": "antiferromagnetic", "kind_of_order_is_decided_in_this_method": false, "net_moment_μB_per_formula_unit": 0.0, "dimensions_of_bonding": 3, "is_polar": false, "nearest_neighbours_Å": {"Rh–Si": 2.4, "Ce–Rh": 3.06}, "neighbours": {"Ce": "12 Rh (6 at 3.06 and 6 at 3.51 Å), 6 Si at 3.09 Å and 2 Ce at 3.79 Å", "Rh1": "5 Si (1 at 2.40 and 4 at 2.48 Å), 6 Rh (2 at 2.81 and 4 at 2.85 Å) and 2 Ce at 3.51 Å", "Rh2": "4 Si (2 at 2.42 and 2 at 2.50 Å), 6 Rh (2 at 2.82 and 4 at 2.85 Å) and 2 Ce at 3.06 Å", "Si1": "9 Rh (3 at 2.40 and 6 at 2.50 Å) [tricapped trigonal prism]", "Si2": "6 Rh (2 at 2.42 and 4 at 2.48 Å), 2 Si at 2.75 Å and 2 Ce at 3.09 Å"}, "lowest_mixture_of_other_formulas": [{"formula": "CeRh3Si2", "space_group": "Imma", "share_of_atoms": 0.545, "formation_energy_eV_per_atom": -1.102, "structure_is_from": "the Materials Project"}, {"formula": "Rh3Si2", "space_group": "P-3m1", "share_of_atoms": 0.455, "formation_energy_eV_per_atom": -0.858, "structure_is_from": "the Materials Project"}], "energy_above_that_mixture_meV_per_atom": -41}, "structure": {"cell": {"a": 6.978, "c": 3.788}, "sites": [["Ce", "1a", 0, 0, 0], ["Rh", "3j", 0.5323, 0.4677, 0], ["Rh", "3k", 0.1986, 0.8014, 0.5], ["Si", "1c", "1/3", "2/3", 0], ["Si", "3k", 0.7978, 0.2022, 0.5]], "relaxed_in": "r²SCAN", "before_relaxation": {"source": "a calculated one from the Open Quantum Materials Database", "space_group": "P-6m2", "cell": {"a": 7.066, "c": 3.833}, "sites": [["Ce", "1a", 0, 0, 0], ["Rh", "3j", 0.5328, 0.4672, 0], ["Rh", "3k", 0.2007, 0.7993, 0.5], ["Si", "1c", "1/3", "2/3", 0], ["Si", "3k", 0.7975, 0.2025, 0.5]]}}, "notes_on_the_results": {"notes": ["The relaxed crystal is itself among the listed phases, one built by analogy with a form of CeRh₆Ge₄.", "The magnetic order is undecided, since the lowest states are too close to rank with confidence. Only some starts reach its moments, and DFT often gives such a metal moments that the real one lacks, so this one's may not be real."]}, "run_times": {"relaxation_and_ground_state": ["r²SCAN single point, 8 runs (11 atoms): from 44 s (96 k-points, spin-polarised) to 3.1 min (396 k-points, spin-polarised, light settings) on 4 vCPUs (AMD EPYC), summing to 11 min.", "r²SCAN single point, 4 runs (22 atoms, spin-polarised): from 82 s (7×7×7 k-mesh) to 2.6 min (198 k-points, light settings) on 16 vCPUs (AMD EPYC), summing to 7.8 min.", "r²SCAN relaxation, 2 runs (11 atoms, 360 k-points, spin-polarised, 6 steps): 2.3 to 3.1 min each on 16 vCPUs (AMD EPYC).", "r²SCAN single point with band energies (22 atoms, 7×7×7 k-mesh, bands at 88 k-points, spin-polarised): 4.7 min on 16 vCPUs (AMD EPYC).", "Together these used 5.5 vCPU-hours."]}}